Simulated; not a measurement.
{"formula": "K5PaSe5", "space_group": "C2/m", "property": "Bader charges", "method": {"name": "r²SCAN+rVV10, with Bader's analysis of the density", "program": "our DFT code", "known_error": "In our tests on over 100 crystals, our DFT code's and VASP's mean charges of an element differed by 0.01 e in the median, and by about 0.3 e at most, in perchlorates, where our DFT code's match a calculation with all the electrons."}, "notes": ["A Bader charge is not an oxidation state: in a salt it's usually smaller, and in an alloy it also counts how the atoms share the space.", "Our own script averages the atoms' charges, and gives any maximum of the density on a bond between two like atoms of a non-metal or metalloid to those atoms.", "The values leave out spin–orbit coupling.", "The remaining notes are on the crystal's structure and ground state.", "Few compounds of Pa have been made, so a missing competing phase is likelier than usual.", "The gap in r²SCAN+rVV10 is typically 20 to 30% too narrow, by our tests.", "With spin–orbit coupling a gap in r²SCAN+rVV10 is usually too narrow, so it needn't be nearer the real one than the gap without."], "structure": {"cell": {"a": 14.913, "b": 6.094, "c": 8.846, "beta": 109.1}, "sites": [["K", "2a", 0, 0, 0], ["K", "4i", 0.3033, 0, 0.1825], ["K", "4i", 0.3242, 0, 0.6534], ["Pa", "2c", 0, 0, 0.5], ["Se", "2d", 0, 0.5, 0.5], ["Se", "4i", 0.1346, 0, 0.3513], ["Se", "4i", 0.1423, 0, 0.796]], "relaxed_in": "r²SCAN+rVV10", "starting_structure": "a calculated one from the Alexandria database"}, "values": {"mean_charges_e": {"K": 0.79, "Pa": 2.21, "Se": -1.23}, "mean_basin_volumes_Å3": {"K": 22.3, "Pa": 21.1, "Se": 43.6}}, "ground_state": {"method": "r²SCAN+rVV10", "program": "our DFT code", "energy_above_hull_meV_per_atom": 45, "magnetic_order": "none"}, "notes_on_the_results": {"notes": ["The basins leave out 8% of the cell, where the density is under 0.001 electrons per bohr³."]}, "run_times": {"this_property": ["Our DFT code, r²SCAN+rVV10 single point with Bader charges (11 atoms, 120 k-points): 22 s on 16 vCPUs (Intel Xeon)."]}}